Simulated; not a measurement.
{"formula": "Hf2Pt9Ge", "space_group": "P4/mmm", "property": "orbital make-up of the electronic states", "method": {"name": "r²SCAN, with Löwdin's projections of the states", "program": "our DFT code", "known_error": "In our tests on 61 crystals, our DFT code and VASP agreed within 0.05 eV on a centre and 1 point on a share nine times in ten, but another choice of orbitals often changes a share by 10 to 60% of itself, and typically moves a centre by 0.1 eV, or by 0.3 for an early metal's d and 0.7 for a metal's p."}, "notes": ["Our DFT code projects the states on free atoms' orbitals, made orthogonal by Löwdin's method, and our own script averages over energy, so counts and shares are approximate.", "A shell's centre is the mean energy of the middle 80% of its filled states, over all its element's atoms, and its marks are the means around their 10% and 90% points. Its count includes its share of the bonds, so a formally empty shell has one too.", "Energies are from the Fermi level, and states are counted down to −12 eV, or −17 for Hf 5d, Ge 4s and Ge 4p. A shell may have gaps between its marks, so its centre is a mean and needn't be a level. Weight in a distant band can pull a mark far out, and the centre too.", "Densities of states are of both spins, and are converged to about 5%, except beside narrow peaks and in dips. Those at the Fermi level are averaged over about 0.1 eV, so beside a steep edge they take in its tail.", "The rest of the states lies in shells that aren't named, such as most elements' outer s, or in no orbital, as between the atoms. Most metals' empty p shells aren't projected on, so their neighbours' counts and shares take in part of that weight.", "These states are calculated without spin–orbit coupling, which would split Hf 5d and Pt 5d."], "values": {"filled_shells": {"Hf 5d": {"electrons_per_atom": 2.9, "centre_eV": -4.21, "lower_mark_eV": -6.8, "upper_mark_eV": -1.6}, "Pt 5d": {"electrons_per_atom": 9.0, "centre_eV": -3.8, "lower_mark_eV": -6.2, "upper_mark_eV": -1.4}, "Ge 4s": {"electrons_per_atom": 1.6, "centre_eV": -9.25, "lower_mark_eV": -11.6, "upper_mark_eV": -2.1}, "Ge 4p": {"electrons_per_atom": 2.6, "centre_eV": -5.4, "lower_mark_eV": -7.8, "upper_mark_eV": -1.7}}, "states_at_the_fermi_level_per_eV_per_atom": 0.23, "mean_states_per_eV_per_atom_in_ranges_from_the_fermi_level": {"−1.5 to 0 eV": 0.55, "−0.3 to 0 eV": 0.33, "0 to 0.3 eV": 0.12, "0 to 1.5 eV": 0.46}, "shares_at_the_fermi_level_percent": {"Pt 5d": 90, "Ge 4p": 6, "Hf 5d": 2, "the rest": 3}, "states_at_the_fermi_level_per_eV_per_atom_of_its_element": {"Hf 5d": 0.021, "Pt 5d": 0.27, "Ge 4s": 0.006, "Ge 4p": 0.15}}, "structure": {"cell": {"a": 3.985, "c": 11.952}, "sites": [["Hf", "2g", 0, 0, 0.3315], ["Pt", "1c", 0.5, 0.5, 0], ["Pt", "2e", 0, 0.5, 0.5], ["Pt", "2h", 0.5, 0.5, 0.3321], ["Pt", "4i", 0, 0.5, 0.1658], ["Ge", "1a", 0, 0, 0]], "relaxed_in": "r²SCAN", "starting_structure": "a calculated one from the Alexandria database"}, "ground_state": {"method": "r²SCAN", "program": "our DFT code", "energy_above_hull_meV_per_atom": 74, "magnetic_order": "none"}, "notes_on_the_results": {"notes": ["Within 1.5 eV of the Fermi level the density of states, per eV and atom and averaged over about 0.1 eV, is highest (0.92) at +1.40 eV. Within 1.5 eV of the Fermi level it is lowest (0.092) at +0.20 eV."]}, "run_times": {"this_property": ["Our DFT code, r²SCAN single point with density of states (12 atoms, 243 k-points, 1,734-point k-mesh for the density of states): 25 s on 16 vCPUs (AMD EPYC)."]}}